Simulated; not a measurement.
{"material": "amorphous Si₅₁Mg₄₉ oxide", "nominal_atomic_percent": {"Mg": 19.52, "O": 60.16, "Si": 20.32}, "how_its_cells_were_made": "The learned potential PET-MAD-S 1.6 cooled 6 melts of about 98 atoms (starting temperature 3600 to 3900 K) at 78 to 86 K/ps, with its pressure corrected to DFT's, to 45% of their starting temperature, and then to 300 K in a few ps. VASP, in r²SCAN+rVV10 without spin, then relaxed each glass's atoms and volume at 0 K. Springs kept the hot anions from pairing. So fast a quench leaves more disorder than a real glass has, and the composition may really crystallise or unmix.", "cell": "Number 1 of 6. One cell's values scatter about the glass's.", "atoms_in_the_cell": {"Mg": 19, "O": 59, "Si": 20}, "structure": {"method": "A learned potential's quench, last relaxed in r²SCAN+rVV10 by our DFT code.", "cubic_cell_side_angstrom": 10.564, "positions_angstrom": {"Mg": [[7.68, 3.63, 5.51], [10.29, 2.91, 3.14], [10.46, 9.43, 2.25], [0.3, 5.84, 1.8], [8.4, 7.21, 6.68], [0.4, 7.59, 8.65], [6.94, 9.63, 9.1], [3.98, 0.79, 7.1], [0.95, 2.12, 7.05], [6.9, 1.36, 7.36], [8.46, 7.71, 0.63], [2.51, 9.16, 6.02], [3.06, 8.82, 3.06], [1.96, 5.52, 6.79], [5.86, 8.34, 5.76], [7.11, 2.59, 2.44], [5.75, 7.73, 1.45], [10.33, 10.47, 4.89], [3.43, 5.2, 0.57]], "O": [[8.27, 2.72, 7.38], [6.56, 8.08, 7.65], [8.39, 4.1, 9.73], [6.58, 9.76, 4.36], [6.1, 5.58, 8.26], [8.9, 5.36, 6.59], [4.0, 8.36, 4.95], [1.03, 8.9, 4.76], [10.18, 0.44, 1.2], [3.1, 5.16, 4.95], [2.04, 6.47, 0.85], [4.97, 6.51, 3.46], [10.37, 10.24, 9.14], [3.7, 4.44, 2.46], [0.44, 6.26, 5.35], [2.79, 2.15, 7.89], [5.56, 0.87, 5.96], [8.25, 9.65, 10.52], [8.78, 5.84, 1.19], [9.11, 9.65, 3.7], [8.04, 10.37, 7.61], [5.24, 5.81, 1.07], [4.88, 6.39, 6.08], [7.5, 1.84, 4.41], [0.04, 3.08, 8.7], [10.47, 7.77, 0.12], [0.71, 1.32, 3.91], [6.34, 4.21, 3.14], [7.64, 7.69, 5.0], [5.89, 3.81, 6.29], [2.92, 2.72, 4.22], [6.64, 7.65, 10.15], [4.66, 9.29, 1.96], [1.74, 9.0, 1.65], [1.15, 4.37, 3.03], [0.78, 5.67, 8.55], [2.56, 0.56, 5.64], [3.66, 9.54, 7.67], [8.76, 1.55, 9.72], [5.75, 0.79, 8.95], [4.69, 3.08, 9.59], [2.26, 7.49, 7.23], [8.89, 3.23, 1.8], [10.45, 0.46, 6.7], [2.41, 7.05, 3.73], [4.33, 7.3, 9.05], [2.09, 8.44, 9.59], [0.81, 3.96, 6.29], [5.47, 1.13, 3.08], [10.47, 7.37, 2.94], [3.05, 0.34, 3.05], [2.35, 4.01, 9.78], [4.24, 1.01, 0.66], [0.09, 4.42, 0.36], [9.78, 8.44, 7.38], [9.41, 3.95, 4.55], [3.71, 4.64, 7.66], [6.56, 2.16, 0.66], [7.44, 8.15, 2.32]], "Si": [[0.75, 4.37, 9.45], [0.85, 7.37, 4.22], [10.12, 4.83, 5.68], [1.49, 7.95, 0.49], [5.94, 7.09, 8.81], [8.92, 2.87, 8.82], [9.62, 10.05, 7.7], [5.22, 5.04, 6.98], [5.41, 1.73, 10.28], [6.28, 0.8, 4.5], [3.87, 6.69, 4.68], [5.25, 5.15, 2.56], [8.96, 4.36, 0.68], [7.79, 8.74, 3.76], [2.3, 1.24, 4.21], [3.16, 8.21, 8.39], [9.41, 0.21, 10.41], [4.43, 0.31, 2.1], [3.42, 3.37, 8.68], [2.61, 4.21, 3.68]]}}, "density": {"method": "The volume that VASP's r²SCAN+rVV10 gave after the learned potential's quench.", "known_error": "It was 4% from the measured density (root mean square) in 45 oxide glasses and dense films.", "g_per_cm3": 2.77}, "thermal_conductivity": {"method": "Calculated by the harmonic theory of Allen and Feldman, in r²SCAN+rVV10 without spin, by our plane-wave PAW DFT code. That relaxed the cell's atoms again at its volume, to 0.003 eV/Å, and found its force constants by perturbation theory, at 500 eV and Γ. They were interpolated to 4×4×4 wavevectors, with the long-ranged forces of the Born charges. A mode's diffusivity sums its couplings to the others by the heat flux, and we gave that sum's delta function a Gaussian's standard deviation of 1.4 meV, which is four spacings of the lower half of the modes. The modes have Bose–Einstein statistics, and the structure is frozen at every temperature. Anharmonicity, the long free paths of sound waves, any electrons' heat and a film's interfaces are left out.", "known_error": "It usually reads low, and it failed its check on films. For about 55 bulk oxide glasses at room temperature, it gave a median 0.8 of the measured value, and 0.65 to 1.1 for eight in ten. About a quarter of those were measured as diffusivities, which we multiplied by our own heat capacities. For 19 oxide and nitride films the median was 0.8 too, but that range was 0.5 to 1.6, and it predicted the changes between one laboratory's films no better than assuming none. In–Zn and In–Ga–Zn oxides read 0.45 to 0.75, and no oxide of Hf or Zr could be checked. Other temperatures are nearly unchecked, and the cold values can be much lower still, as Si₃N₄'s was at 100 K.", "at_300_k_w_per_m_k": 1.07, "along_x_y_and_z_at_300_k_w_per_m_k": [1.03, 1.06, 1.12], "by_temperature_w_per_m_k": {"100 K": 0.501, "150 K": 0.728, "200 K": 0.884, "250 K": 0.992, "300 K": 1.07, "400 K": 1.17, "500 K": 1.23, "600 K": 1.27}}, "dielectric_response": {"method": "Perturbation theory in r²SCAN+rVV10 by our DFT code, on a shifted 2×2×2 mesh, with the ions' part from the harmonic modes at Γ. One soft mode can dominate that part in a cell.", "known_error": "These weren't themselves checked against measurements. In 356 oxide cells both constants were a median 2% above those of a method in VASP, whose static constant erred by about 25% against measured oxides. That one was 1.6 to 1.8 times too high for five of nine films with much La or Zr, and only 0.4 to 0.6 of the four highest measured constants, those of Nb₂O₅, SrTa₂O₆, LaLuO₃ and a bismuth borate.", "electronic_dielectric_constant": 2.54, "static_dielectric_constant": 7.1, "mean_born_charges_e": {"Mg": 2.04, "O": -1.69, "Si": 3.05}}, "run_times": ["r²SCAN+rVV10 relaxation, perturbation theory with a field and Allen–Feldman sums in our DFT code (98 atoms): 354 s on 16 vCPUs (AMD EPYC)."]}